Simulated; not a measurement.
{"formula": "MgPtZn", "space_group": "Cmcm", "property": "relaxed structure and formation energy", "method": {"name": "r²SCAN", "program": "our DFT code", "known_error": "On alloys and other crystals with few anions or none in our tests, it missed measured formation enthalpies by 0.05 eV per atom and volumes by 1.5% on average. Its competing phases and elements may have used any of our builds. Put on one zero, their energies agreed within 0.13 meV per atom in nine of ten, but about one magnetic run in fifty ended in another state."}, "notes": ["A learned potential took the relaxation's first steps, and DFT finished it. No distortion of lower symmetry was looked for, except any that an order of spins or orbitals brings, so the crystal may be unstable against one.", "The values with spin–orbit coupling rest on a further run, with no atom moved. All the others leave it out. In our tests on six compounds, our DFT code and VASP differed by 0.01 eV per atom on average in the coupling's effect on the formation energy.", "The hull is built from a list of measured and predicted phases of these elements, in the same method. Most of those were relaxed by a learned potential and then loosely by DFT, which in a few left the potential's cell as it was.", "In our tests the cohesive energies of 22 transition metals missed by 0.4 eV per atom on average, and a compound carries its elements' errors in proportion.", "The states at the Fermi level are averaged over about 0.1 eV.", "The formation energy is relative to hcp Mg, fcc Pt and hcp Zn."], "structure": {"cell": {"a": 4.158, "b": 9.255, "c": 5.167}, "sites": [["Mg", "4c", 0, 0.2862, 0.25], ["Pt", "4c", 0, 0.5835, 0.25], ["Zn", "4a", 0, 0, 0]], "relaxed_in": "r²SCAN", "before_relaxation": {"source": "a calculated one, made by putting other elements into a structure from the Materials Project or the Crystallography Open Database and relaxing it with the learned potential PET-OMat", "space_group": "Cmcm", "cell": {"a": 4.194, "b": 9.277, "c": 5.23}, "sites": [["Mg", "4c", 0, 0.2892, 0.25], ["Pt", "4c", 0, 0.5881, 0.25], ["Zn", "4a", 0, 0, 0]]}}, "values": {"formation_energy_eV_per_atom": -0.648, "energy_above_hull_meV_per_atom": 35, "cohesive_energy_eV_per_atom": 3.6, "band_gap_eV": 0.0, "states_at_fermi_level_per_eV_per_atom": 0.34, "unenhanced_sommerfeld_coefficient_mJ_per_K2_per_mol_of_atoms": 0.8, "density_g_per_cm3": 9.51, "volume_Å3_per_atom": 16.57, "magnetic_order": "none", "formation_energy_with_spin_orbit_eV_per_atom": -0.624, "band_gap_with_spin_orbit_eV": 0.0, "states_at_fermi_level_with_spin_orbit_per_eV_per_atom": 0.35, "dimensions_of_bonding": 3, "is_polar": false, "nearest_neighbours_Å": {"Pt–Zn": 2.57, "Mg–Pt": 2.75}, "neighbours": {"Mg": "5 Pt (1 at 2.75, 2 at 2.80 and 2 at 2.85 Å), 6 Zn (2 at 2.95 and 4 at 3.15 Å) and 4 Mg at 3.38 Å", "Pt": "4 Zn at 2.57 Å, 5 Mg (1 at 2.75, 2 at 2.80 and 2 at 2.85 Å) and 2 Pt at 3.01 Å", "Zn": "4 Pt at 2.57 Å, 2 Zn at 2.58 Å and 6 Mg (2 at 2.95 and 4 at 3.15 Å)"}, "lowest_mixture_of_other_formulas": [{"formula": "Mg2Pt2Zn", "space_group": "Immm", "share_of_atoms": 0.667, "formation_energy_eV_per_atom": -0.775, "structure_is_from": "Alexandria"}, {"formula": "Mg2PtZn3", "space_group": "R-3m", "share_of_atoms": 0.2, "formation_energy_eV_per_atom": -0.485, "structure_is_from": "Alexandria"}, {"formula": "PtZn3", "space_group": "I4/mmm", "share_of_atoms": 0.133, "formation_energy_eV_per_atom": -0.441, "structure_is_from": "the Materials Project"}], "energy_above_that_mixture_meV_per_atom": 24}, "notes_on_the_results": {"notes": ["The crystal lies 35 meV per atom above another structure of this formula, one built by analogy with a form of MgCoZn, in space group Imma. That structure has a formation energy of −0.683 eV per atom and 16.1 Å³ per atom, and is listed with 6 atoms in its primitive cell. On its own mesh of k-points, that structure's gap is zero in r²SCAN.", "No lower state came from starting with parallel spins."]}, "run_times": {"relaxation_and_ground_state": ["The learned potential PET-MAD, first guess at the structure, which DFT may not use (6 atoms): 12 s on 4 vCPUs (AMD EPYC).", "Our DFT code, r²SCAN single point, 5 runs (6 atoms): from 5 s (320 k-points, spin-polarised, light settings) to 13 s (96 k-points, spin-polarised) on 4 vCPUs, summing to 41 s.", "Our DFT code, r²SCAN relaxation, 2 runs (6 atoms): 9 s (384 k-points, 6 steps) and 13 s (960 k-points, 5 steps) on 4 vCPUs (AMD EPYC).", "Our DFT code, r²SCAN single point with band energies (6 atoms, 480 k-points, bands at 374 k-points): 10 s on 16 vCPUs (AMD EPYC).", "Our DFT code, r²SCAN single point with density of states (6 atoms, 300 k-points, 2,400-point k-mesh for the density of states): 23 s on 4 vCPUs (Intel Xeon Platinum 8259CL).", "Our DFT code, r²SCAN+SOC single point with density of states (6 atoms, 300 k-points, 2,400-point k-mesh for the density of states): 44 s on 16 vCPUs (Intel Xeon).", "Together these used 21 vCPU-minutes."]}}